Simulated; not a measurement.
{"formula": "Na3Y2ScSe6", "space_group": "C2/m", "property": "orbital make-up of the electronic states", "method": {"name": "r²SCAN+rVV10, with Löwdin's projections of the states", "program": "our DFT code", "known_error": "In our tests on 61 crystals, our DFT code and VASP agreed within 0.05 eV on a centre and 1 point on a share nine times in ten, but another choice of orbitals often changes a share by 10 to 60% of itself, and typically moves a centre by 0.1 eV, or by 0.3 for an early metal's d and 0.7 for a metal's p."}, "notes": ["Our DFT code projects the states on free atoms' orbitals, made orthogonal by Löwdin's method, and our own script averages over energy, so counts and shares are approximate.", "A shell's centre is the mean energy of the middle 80% of its filled states, over all its element's atoms, and its marks are the means around their 10% and 90% points. Its count includes its share of the bonds, so a formally empty shell has one too.", "Energies are from the valence-band top, and states are counted down to −17 eV. A shell may have gaps between its marks, so its centre is a mean and needn't be a level. Weight in a distant band can pull a mark far out, and the centre too.", "The shares of the highest filled and the lowest empty state are means over any states that are degenerate with them. Those within 0.3 eV can differ, since a flatter band nearby can outweigh that state.", "The rest of the states lies in shells that aren't named, such as most elements' outer s, or in no orbital, as between the atoms. Most metals' empty p shells aren't projected on, so their neighbours' counts and shares take in part of that weight.", "The d shells of Y and Sc are wide enough to take in part of the neighbours' states, so their weight in the filled states can be too high.", "These states are calculated without spin–orbit coupling, which would split Se 4p.", "The remaining notes are on the crystal's structure and ground state.", "The gap in r²SCAN+rVV10 is typically 20 to 30% too narrow, by our tests."], "structure": {"cell": {"a": 7.011, "b": 12.146, "c": 7.245, "beta": 108.86}, "sites": [["Na", "2a", 0, 0, 0], ["Na", "4g", 0, 0.3312, 0], ["Y", "4h", 0, 0.1664, 0.5], ["Sc", "2d", 0, 0.5, 0.5], ["Se", "4i", 0.2552, 0, 0.7287], ["Se", "8j", 0.2372, 0.3392, 0.7292]], "relaxed_in": "r²SCAN+rVV10", "starting_structure": "a calculated one from the Alexandria database"}, "values": {"filled_shells": {"Y 4d": {"electrons_per_atom": 1.8, "centre_eV": null, "lower_mark_eV": null, "upper_mark_eV": -1.2}, "Sc 3d": {"electrons_per_atom": 1.6, "centre_eV": null, "lower_mark_eV": null, "upper_mark_eV": -1.2}, "Se 4p": {"electrons_per_atom": 4.9, "centre_eV": -1.81, "lower_mark_eV": -3.1, "upper_mark_eV": -0.7}}, "shares_within_0.3_eV_of_the_valence_band_top_percent": {"Se 4p": 96, "Y 4d": 2, "Sc 3d": 1, "the rest": 1}, "shares_within_0.3_eV_of_the_conduction_band_bottom_percent": {"Sc 3d": 44, "Y 4d": 39, "Se 4p": 8, "the rest": 9}, "shares_of_the_highest_filled_state_percent": {"Se 4p": 99, "the rest": 1}, "shares_of_the_lowest_empty_state_percent": {"Y 4d": 43, "Sc 3d": 41, "Se 4p": 6, "the rest": 10}}, "ground_state": {"method": "r²SCAN+rVV10", "program": "our DFT code", "energy_above_hull_meV_per_atom": 7, "magnetic_order": "none"}, "notes_on_the_results": {"notes": ["Part of Y 4d lies far down, among the s bands, which pull its lower mark down to −10.9 eV, and can pull its centre too, which comes out at −2.91 eV, so neither is given as a value.", "Part of Sc 3d lies far down, among the s bands, which pull its lower mark down to −7.4 eV, and can pull its centre too, which comes out at −2.04 eV, so neither is given as a value."]}, "run_times": {"this_property": ["Our DFT code, r²SCAN+rVV10 single point with density of states (12 atoms, 100 k-points, 800-point k-mesh for the density of states): 43 s on 16 vCPUs (Intel Xeon)."]}}